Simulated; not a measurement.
{"formula": "Y3AgAu2", "space_group": "P4/mmm", "property": "Bader charges", "method": {"name": "r²SCAN, with Bader's analysis of the density", "program": "our DFT code", "known_error": "In our tests on over 100 crystals, our DFT code's and VASP's mean charges of an element differed by 0.01 e in the median, and by about 0.3 e at most, in perchlorates, where our DFT code's match a calculation with all the electrons."}, "notes": ["Sites are numbered by element in the order of the structure's list, and are given only where an element's atoms differ by 0.05 e or more.", "A Bader charge is not an oxidation state: in a salt it's usually smaller, and in an alloy it also counts how the atoms share the space.", "Our own script averages the atoms' charges, and gives any maximum of the density on a bond between two like atoms of a non-metal or metalloid to those atoms.", "Electrons between the atoms, as in an electride, count as an atom's unless the density has a maximum there.", "The values leave out spin–orbit coupling."], "structure": {"cell": {"a": 3.599, "c": 10.786}, "sites": [["Y", "1a", 0, 0, 0], ["Y", "2g", 0, 0, 0.3288], ["Ag", "1d", 0.5, 0.5, 0.5], ["Au", "2h", 0.5, 0.5, 0.1677]], "relaxed_in": "r²SCAN", "starting_structure": "a calculated one from the Alexandria database"}, "values": {"mean_charges_e": {"Y": 1.69, "Ag": -1.48, "Au": -1.8}, "charges_of_unlike_sites_e": {"Y1": 1.73, "Y2": 1.67}, "mean_basin_volumes_Å3": {"Y": 16.1, "Ag": 29.6, "Au": 30.9}}, "ground_state": {"method": "r²SCAN", "program": "our DFT code", "energy_above_hull_meV_per_atom": 23, "magnetic_order": "none"}, "run_times": {"this_property": ["Our DFT code, r²SCAN single point with Bader charges (6 atoms, 588 k-points): 16 s on 4 vCPUs (AMD EPYC)."]}}